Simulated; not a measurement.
{"formula": "Au2ZnIn2", "space_group": "Pmmn", "property": "electric field gradients and quadrupole couplings", "method": {"name": "r²SCAN", "program": "dft", "known_error": "These runs use's own PAW data, which differ from the ground state's."}, "notes": ["The gradients are for atoms at rest. Vzz is the tensor's principal value of largest size. A coupling is the size of eQVzz/h, for the isotope's tabulated quadrupole moment Q (Stone, IAEA, INDC(NDS)-0833, 2021). A site's number counts its element's sites in the structure's order.", "Spin–orbit coupling is left out, which can move the gradients at and beside Au and In. In our tests it moved some heavy elements' by next to nothing, and Bi's in Bi₂Se₃ by over half.", "At Zn, In1 and In2, a coarser mesh of k-points may change the gradient by up to a quarter, or by 0.04 × 10²¹ V/m² where it is small."], "caution": "Some of these results are doubtful; see the notes after them.", "structure": {"origin_choice": 2, "cell": {"a": 4.531, "b": 4.698, "c": 9.596}, "sites": [["Au", "2a", 0.25, 0.25, 0.0106], ["Au", "2a", 0.25, 0.25, 0.6705], ["Zn", "2b", 0.25, 0.75, 0.1691], ["In", "2b", 0.25, 0.75, 0.4953], ["In", "2b", 0.25, 0.75, 0.8223]], "relaxed_in": "r²SCAN", "starting_structure": "a calculated one from the Alexandria database"}, "values": {"sites": {"Au1": {"Vzz_1e21_V_per_m2": 2.95, "asymmetry": 0.35, "Vzz_axis": "along b", "isotope": "197Au", "quadrupole_coupling_size_MHz": 39.0, "highest_NQR_line_MHz": 19.9}, "Au2": {"Vzz_1e21_V_per_m2": 2.89, "asymmetry": 0.97, "isotope": "197Au", "quadrupole_coupling_size_MHz": 38.3, "highest_NQR_line_MHz": 21.9}, "Zn": {"Vzz_1e21_V_per_m2": 2.3, "asymmetry": 0.98, "isotope": "67Zn", "quadrupole_coupling_size_MHz": 6.8, "highest_NQR_line_MHz": 1.8}, "In1": {"Vzz_1e21_V_per_m2": 4.42, "asymmetry": 0.4, "isotope": "115In", "quadrupole_coupling_size_MHz": 82.6, "highest_NQR_line_MHz": 13.6}, "In2": {"Vzz_1e21_V_per_m2": 4.94, "asymmetry": 0.8, "isotope": "115In", "quadrupole_coupling_size_MHz": 92.3, "highest_NQR_line_MHz": 14.6}}}, "ground_state": {"method": "r²SCAN", "program": "dft", "energy_above_hull_meV_per_atom": 55, "magnetic_order": "none"}, "notes_on_the_results": {"notes": ["At Au2, a coarser mesh of k-points changes the gradient by 18%.", "By Löwdin's projections in the DFT code, Au1's d orbitals hold 9.72 electrons, and dxy + dx²−y² − (dxz + dyz)/2 − dz² is −0.01, with z along the axis of Vzz; Au2's d orbitals hold 9.63 electrons, and dxy + dx²−y² − (dxz + dyz)/2 − dz² is −0.01, with z along the axis of Vzz. These counts move charge from anions to cations, so they compare only between sites with like neighbours, and to about 0.03 electron. A positive imbalance makes Vzz more positive, but uneven p orbitals, which aren't counted, often outweigh it.", "The gradient at Au1 and Au2 is less sure than the known error says. Those of linear gold(I) were 11 to 38% too small, and those of square-planar gold(III) up to 1.9 mm/s off, most of all where the measured one is near zero.", "Where the asymmetry is near 1, Vzz's sign and axis say little."]}, "run_times": {"this_property": ["r²SCAN single point with electric field gradients (10 atoms, 1,872 k-points): 2.2 min on 4 vCPUs (Intel Xeon).", "r²SCAN single point with electric field gradients on a coarser k-mesh as a check (10 atoms, 900 k-points): 96 s on 4 vCPUs (Intel Xeon).", "r²SCAN single point (10 atoms, 448 k-points): 40 s on 4 vCPUs (Intel Xeon).", "Together these used 18 vCPU-minutes."]}}